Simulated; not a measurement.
{"formula": "BeZnSi2As4", "space_group": "I-4", "property": "point defect", "of": {"defect": "Si on Be's site"}, "method": {"name": "HSE06 supercell at one k-point, with the atoms held where r²SCAN left them after a search in PBEsol, and corrected for its size", "program": "VASP 6.6.1, with our DFT code for the band gap and the permittivities, and pydefect 0.10.1 for the correction", "known_error": "This sort of defect wasn't checked systematically, but donors' levels deeper than 0.1 eV were 0.3 eV from measured ones on average, and anion vacancies' 0.5 eV."}, "notes": ["Charges from +2 to 0 were calculated, in a supercell of 48 atoms whose images lie 10.2 Å apart. There, at one mean-value k-point, away from Γ, VASP relaxed twelve defect structures with PBEsol, and then, with r²SCAN, the best at each charge that the defect held. A relaxation stops, often at its first step in the second functional, once it is predicted to gain under 4 meV more in the first or 8 meV in the second, and that gain is counted. One that runs out of steps may have up to 50 meV left. The size correction (after Kumagai and Oba) uses a static permittivity of 11.5 to 11.7 by axis.", "Only the nearest neighbours are listed, so longer bonds may be left out.", "The remaining notes are on the crystal's structure and ground state.", "The gap in r²SCAN is typically 20 to 30% too narrow, by our tests."], "caution": "Some of these results are doubtful; see the notes after them.", "values": {"host_band_gap_eV": 1.76, "stable_charges": [2, 1, 0], "further_charges_may_be_stable": true, "transition_levels": [{"charges": "+2/+1", "above_valence_band_eV": 1.21, "below_conduction_band_eV": 0.55}, {"charges": "+1/0", "above_valence_band_eV": 1.42, "below_conduction_band_eV": 0.34}]}, "structure": {"cell": {"a": 5.464, "c": 10.814}, "sites": [["Be", "2a", 0, 0, 0], ["Zn", "2c", 0, 0.5, 0.25], ["Si", "2b", 0, 0, 0.5], ["Si", "2d", 0, 0.5, 0.75], ["As", "8g", 0.2374, 0.248, 0.8802]], "relaxed_in": "r²SCAN", "starting_structure": "a calculated one from the Open Quantum Materials Database"}, "ground_state": {"method": "r²SCAN", "program": "our DFT code", "energy_above_hull_meV_per_atom": 10, "magnetic_order": "none"}, "notes_on_the_results": {"notes": ["VASP then ran HSE06 on three of the defect's structures and on the perfect cell, with the atoms held. Those are the states that were stable in r²SCAN or might become so, and the hybrid hasn't tested any other charge. The valence-band top is the perfect cell's highest level, moved by r²SCAN's step from its k-point to the true top, and the gap of 1.8 eV is HSE06's by our DFT code.", "As the Fermi level rises through the gap, the defect's charge goes from +2 to +1, then 0. (+2/+1) lies 1.21 eV above the valence-band top and 0.55 eV below the conduction-band bottom. (+1/0) lies 1.42 eV above the valence-band top and 0.34 eV below the conduction-band bottom. No negative state was found to be stable in the gap.", "Counting from the valence-band top, the study from r²SCAN's energies, in the same gap, has (+2/+1) at 1.12 eV; (+1/0) at 1.42 eV.", "At a charge of +2, it has 4 As at 2.38 Å, where Be had 4 As at 2.28 Å. At a charge of +1, with one unpaired electron and 74% of the atoms' spin on three Si and two As, it has 4 As at 2.37 to 2.40 Å, where Be had 4 As at 2.28 Å. At a charge of 0, it has 3 As at 2.39 Å, 2 Si at 2.84 to 2.90 Å and 1 Zn at 2.85 Å, where Be had 4 As at 2.28 Å (of which 1 As is now 3.60 Å away), and lies 1.4 Å off the site.", "No run was made at a negative charge, since the search stops where PBEsol shows no level of the defect's own for more electrons, so such a state isn't ruled out.", "The charge +1 is stable by only 0.10 eV, which is within this method's error, so it may not be stable at all."]}, "run_times": {"this_property": ["Our DFT code, r²SCAN single point (8 atoms, 75 k-points): 8 s on 4 vCPUs (AMD EPYC).", "Our DFT code, HSE06 single point with band energies (8 atoms, 5×5×5 k-mesh, bands at 4 k-points): 80 s on 16 vCPUs (AMD EPYC).", "Our DFT code, r²SCAN single point with band energies (8 atoms, 128 k-points, bands at 4 k-points): 11 s on 4 vCPUs (AMD EPYC).", "Our DFT code, r²SCAN DFPT Γ-point phonons, permittivity and Born charges with their ground state (8 atoms, 128 k-points, 432-point k-mesh for the density and further k-points of its own for the field's response): 55 s on 16 vCPUs (AMD EPYC).", "pydefect, finite-size charge corrections, 11 runs: 2 to 3 s each on 4 vCPUs (AMD EPYC), summing to 31 s.", "Its runs, timed or not, include those on the perfect crystal, and the semilocal search for the defect's structures."]}}